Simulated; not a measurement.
{"series": "Ta(CH3)3Cl2* → Ta(CH2)(CH3)2Cl2* + H* on Al₃Ta(110)", "what_changes": "the layer that covers the face", "about": "These values are gathered from the members' own records, and the series may have further members that aren't given here. A pair of members is compared in the methods that have both. The methods disagree on it if two put it in opposite orders, each by more than any stated margin, and it's otherwise too close to tell if one is within that margin. Signs are counted likewise. A percentage is null where the mean size is within the margin. Agreement between methods doesn't show that they're right.", "quantities": [{"quantity": "the top above the free molecule, in eV", "methods_and_checks": ["Plane-wave PAW DFT. rev-vdW-DF2 made the structures and vibrations, from starts that learned potentials proposed, and r²SCAN+rVV10, optB88-vdW and RPBE are single points on those structures. optB88-vdW is close kin to rev-vdW-DF2, so their agreement shows little. RPBE has no dispersion, so it binds large fragments too weakly, to the slab and to each other. A star marks what is adsorbed. Energies are electronic, with no zero-point energy unless they say so. PET-MAD ran with D3 dispersion. A covered cell keeps its whole layer, and no barrier to getting through that is counted. Against 15 barriers of small molecules on Ru, Rh, Ir and NiAl, derived from measurements (three are those of functionals that match molecular beams, one of them RPBE), the mean absolute error was 0.41 eV (46% of the mean size) in rev-vdW-DF2, 0.50 (55%) in r²SCAN+rVV10, 0.35 (39%) in optB88-vdW and 0.16 (18%) in RPBE. On average rev-vdW-DF2 put the 7 from the gas 0.56 eV (77%) too low, the 5 splittings on the surface 0.29 eV (31%) too low and the 3 recombinations 0.28 eV (22%) too high. In rev-vdW-DF2, 29 differences between them of over 0.2 eV (0.87 on average) were 58% off, and 86% had the right sign. So rev-vdW-DF2 missed our pass mark (0.2 eV and 25%, with differences under 50% off and 85% right in sign). RPBE met it. Trends between faces are barely tested. No measured case had a halogen, a precursor or a large ligand, or was on Mo or a silicide. That check is of clean faces. Among spectators only two values were checked, water's binding among O on Ru and CO's barrier to burning among O on Rh (with 0.44 of a layer, against the measured 0.5), and the mean absolute error was 0.18 eV (20% of the mean size) in rev-vdW-DF2, 0.33 (37%) in r²SCAN+rVV10, 0.18 (21%) in optB88-vdW and 0.27 (30%) in RPBE. These are too few for a pass."], "members": [{"member": "none", "r²SCAN+rVV10": 0.1, "optB88-vdW": 0.03, "RPBE": 1.51}, {"member": "CH3CH(CH2)CH3*, 5 in the cell, or 3.6 a nm² (CH3CH(CH2)CH3 is isobutyl, C4H9)", "note": "Its own record lists doubts. ", "rev-vdW-DF2": 1.13, "r²SCAN+rVV10": 1.05, "optB88-vdW": 0.96, "RPBE": 3.82}, {"member": "Al*, 24 in the cell, or 17.2 a nm²", "note": "Its own record lists doubts.", "r²SCAN+rVV10": 1.03, "optB88-vdW": 0.86, "RPBE": 2.26}, {"member": "Ta*, 25 in the cell, or 17.9 a nm²", "note": "Its own record lists doubts.", "rev-vdW-DF2": -5.25, "r²SCAN+rVV10": -6.04, "optB88-vdW": -5.07, "RPBE": -3.25}]}]}